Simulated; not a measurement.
{"formula": "Y2(CO3)3", "space_group": "I2_13", "property": "point defect", "of": {"defect": "O vacancy", "site_is_one_of": [["O", "12b", 0.4778, 0, 0.25], ["O", "24c", 0.0032, 0.3723, 0.2694]]}, "method": {"name": "DD-RSH-CAM supercell at one k-point, with the atoms held where r²SCAN left them after a search in PBEsol, and corrected for its size", "program": "VASP 6.6.1, with our DFT code for the band gap and the permittivities, and pydefect 0.10.1 for the correction", "known_error": "Seven anion vacancies' levels were 0.2 eV from measured ones on average."}, "notes": ["Charges from +2 to −2 were calculated, in a supercell of 112 atoms whose images lie 12.9 Å apart. There, at one mean-value k-point, away from Γ, VASP relaxed twelve defect structures with PBEsol, and then, with r²SCAN, the best at each charge that the defect held. A relaxation stops, often at its first step in the second functional, once it is predicted to gain under 4 meV more in the first or 8 meV in the second, and that gain is counted. One that runs out of steps may have up to 50 meV left. The size correction (after Kumagai and Oba) uses a static permittivity of 7.4.", "The remaining notes are on the crystal's structure and ground state.", "The gap in r²SCAN is typically 20 to 30% too narrow, by our tests."], "caution": "Some of these results are doubtful; see the notes after them.", "values": {"host_band_gap_eV": 10.45, "stable_charges": [2, 1, 0, -1, -2], "transition_levels": [{"charges": "+2/+1", "above_valence_band_eV": 4.53, "below_conduction_band_eV": 5.92}, {"charges": "+1/0", "above_valence_band_eV": 5.23, "below_conduction_band_eV": 5.23}, {"charges": "0/-1", "above_valence_band_eV": 8.8, "below_conduction_band_eV": 1.66}, {"charges": "-1/-2", "above_valence_band_eV": 9.18, "below_conduction_band_eV": 1.28}]}, "structure": {"cell": {"a": 9.12}, "sites": [["Y", "8a", 0.0281, 0.0281, 0.0281], ["C", "12b", 0.3371, 0, 0.25], ["O", "12b", 0.4778, 0, 0.25], ["O", "24c", 0.0032, 0.3723, 0.2694]], "relaxed_in": "r²SCAN", "starting_structure": "a guess, made by putting other elements into another crystal's structure, and relaxing or resizing it with learned potentials"}, "ground_state": {"method": "r²SCAN", "program": "our DFT code", "energy_above_hull_meV_per_atom": 0, "magnetic_order": "none"}, "notes_on_the_results": {"notes": ["VASP then ran DD-RSH-CAM on five of the defect's structures and on the perfect cell, with the atoms held. Those are the states that were stable in r²SCAN or might become so, and the hybrid hasn't tested any other charge. The valence-band top is the perfect cell's highest level, moved by r²SCAN's step from its k-point to the true top, and the gap of 10.5 eV is DD-RSH-CAM's by our DFT code. DD-RSH-CAM's share of exact exchange falls from 100% at short range to 38% at long range, which is the inverse of the crystal's electronic permittivity, and is half way between at 0.4 Å.", "As the Fermi level rises through the gap, the defect's charge goes from +2 to +1, then 0, then −1, then −2. (+2/+1) lies 4.53 eV above the valence-band top and 5.92 eV below the conduction-band bottom. (+1/0) lies 5.23 eV above the valence-band top and 5.23 eV below the conduction-band bottom. (0/−1) lies 8.80 eV above the valence-band top and 1.66 eV below the conduction-band bottom. (−1/−2) lies 9.18 eV above the valence-band top and 1.28 eV below the conduction-band bottom.", "Counting from the valence-band top, the study from r²SCAN's energies, in HSE06's gap of 7.7 eV, has (+2/+1) at 2.88 eV; (+1/0) at 3.28 eV; (0/−1) at 6.40 eV; (−1/−2) at 6.99 eV. That puts (+2/+1) 4.85 eV, (+1/0) 4.45 eV, (0/−1) 1.33 eV and (−1/−2) 0.74 eV below HSE06's conduction-band bottom.", "At a charge of +2, one O atom nearby moves 1.3 Å, to lie between two empty sites, and then has 1 C at 1.16 Å, while 3 other O atoms move 0.7 to 0.9 Å. At a charge of +1, with one unpaired electron and 76% of the atoms' spin on one C and one O, one O atom nearby moves 1.8 Å, into the empty site (so that the vacancy is then on that atom's site), and then has 1 C at 1.24 Å. At a charge of 0, one O atom nearby moves 1.4 Å, to lie between two empty sites, and then has 1 C at 1.30 Å. At a charge of −1, with one unpaired electron and 65% of the atoms' spin on one C, one O atom nearby moves 1.9 Å, into the empty site (so that the vacancy is then on that atom's site), and then has 1 C at 1.43 Å and 1 Y at 2.21 Å. At a charge of −2, one O atom nearby moves 2.0 Å, into the empty site (so that the vacancy is then on that atom's site), and then has 1 C at 1.46 Å and 2 Y at 2.22 Å.", "At a charge of +1, DD-RSH-CAM leaves a force of 2.4 eV/Å, net of any in the perfect cell, on an atom, so that state might gain up to some tenths of an eV by relaxing.", "It didn't settle on every site, so a lower one may have been missed.", "At a charge of +1, −1 and −2 the vacancy has moved from the site that is named to a neighbouring one, which may be of another kind. Only the nearest neighbours are listed, so longer bonds may be left out.", "In the study in r²SCAN, the last electron at a charge of −1 and −2 is bound hardly more deeply, if at all, than one that traps itself in the perfect crystal, which gains 1.74 eV with its self-interaction avoided. So it may belong or pass to the host, and those charges may not be stable. In our tests on nine oxides of Zn, Cd or main-group metals, DD-RSH-CAM's gap was always wider than the measured one, by 0.7 eV on average. So this gap may be too wide, and levels may lie nearer one edge or both than is given."]}, "run_times": {"this_property": ["Our DFT code, r²SCAN DFPT permittivity and Born charges with their ground state (28 atoms, 3×3×3 k-mesh, further k-points of its own for the field's response): 14 s on 16 vCPUs (AMD EPYC).", "Our DFT code, RPA@r²SCAN dielectric matrix at one q-point with its ground state (28 atoms, 1 k-point, 1,582 empty bands, 150 eV screening cutoff): 41 s on 16 vCPUs (Intel Xeon).", "Our DFT code, DD-RSH-CAM single point (28 atoms, 3×3×3 k-mesh): 64 s on 16 vCPUs (Intel Xeon).", "Our DFT code, DD-RSH-CAM's screened stand-in single point with band energies (28 atoms, 3×3×3 k-mesh, bands at 3 k-points): 90 s on 16 vCPUs (Intel Xeon).", "Our DFT code, r²SCAN single point (28 atoms, 3×3×3 k-mesh): 11 s on 4 vCPUs (AMD EPYC).", "Our DFT code, HSE06 single point with band energies (28 atoms, 3×3×3 k-mesh, bands at 3 k-points): 75 s on 16 vCPUs (AMD EPYC).", "Our DFT code, r²SCAN single point with band energies (28 atoms, 4×4×4 k-mesh, bands at 4 k-points): 17 s on 4 vCPUs (AMD EPYC).", "Our DFT code, r²SCAN DFPT Γ-point phonons, permittivity and Born charges with their ground state (28 atoms, 3×3×3 k-mesh, further k-points of its own for the field's response): 43 s on 16 vCPUs (AMD EPYC).", "pydefect, finite-size charge corrections, 17 runs: 2 to 3 s each on 4 vCPUs, summing to 36 s.", "Its runs, timed or not, include those on the perfect crystal, and the semilocal search for the defect's structures."]}}